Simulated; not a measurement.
{"formula": "CaAuAl4", "space_group": "Cmcm", "property": "Mössbauer parameters", "of": {"nucleus": "197Au"}, "method": {"name": "r²SCAN", "program": "dft", "known_error": "Those of linear gold(I) were 11 to 38% too small, and those of square-planar gold(III) up to 1.9 mm/s off, most of all where the measured one is near zero."}, "notes": ["Spin–orbit coupling is left out, which can move the gradients at and beside Au. In our tests it moved some heavy elements' by next to nothing, and Bi's in Bi₂Se₃ by over half.", "Where the asymmetry is near 1, the signs and Vzz's axis say little.", "The line was fitted to shifts from −1.47 to +2.45 mm/s, so one outside that range may be further off."], "values": {"sites": {"Au": {"isomer_shift_mm_per_s": null, "quadrupole_splitting_mm_per_s": 0.52, "Vzz_1e21_V_per_m2": 4.38, "asymmetry": 0.91, "Vzz_axis": "along c"}}}, "structure": {"cell": {"a": 4.237, "b": 15.651, "c": 6.945}, "sites": [["Ca", "4c", 0, 0.3776, 0.25], ["Au", "4c", 0, 0.7272, 0.25], ["Al", "4a", 0, 0, 0], ["Al", "4c", 0, 0.5658, 0.25], ["Al", "8f", 0, 0.1779, 0.054]], "relaxed_in": "r²SCAN", "starting_structure": "a calculated one from the Alexandria database"}, "ground_state": {"method": "r²SCAN", "program": "dft", "energy_above_hull_meV_per_atom": 56, "magnetic_order": "none"}, "notes_on_the_results": {"notes": ["The parameters are for atoms at rest. Velocities are for the γ ray of 77.3 keV. The splitting has the sign of eQVzz, for the ground level's tabulated quadrupole moment Q of +547 mb (Stone, IAEA, INDC(NDS)-0833, 2021).", "At Au the isomer shift comes out as +5.28 mm/s.", "At Au, a coarser mesh of k-points changes the quadrupole splitting by 0.04 mm/s.", "By Löwdin's projections in the DFT code, Au's d orbitals hold 9.50 electrons, and dxy + dx²−y² − (dxz + dyz)/2 − dz² is −0.01, with z along the axis of Vzz. These counts move charge from anions to cations, so they compare only between sites with like neighbours, and to about 0.03 electron. A positive imbalance makes Vzz more positive, but uneven p orbitals, which aren't counted, often outweigh it.", "The isomer shift is against a source in Pt, from the density at the nucleus by a straight line that is fitted to the measured shifts of 12 sites. It misses those by nearly a fifth of their range, so the shift isn't given as a value."]}, "run_times": {"this_property": ["r²SCAN single point with electric field gradients (12 atoms, 800 k-points): 47 s on 4 vCPUs (Intel Xeon).", "r²SCAN single point with electric field gradients on a coarser k-mesh as a check (12 atoms, 384 k-points): 36 s on 4 vCPUs (Intel Xeon).", "r²SCAN single point (12 atoms, 384 k-points): 23 s on 4 vCPUs (AMD EPYC).", "Together these used 7.1 vCPU-minutes."]}}